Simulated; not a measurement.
{"formula": "Ca2AgAu4Si3", "space_group": "P-4m2", "property": "relaxed structure and formation energy", "method": {"name": "r²SCAN", "program": "our DFT code", "known_error": "On alloys and other crystals with few anions or none in our tests, it missed measured formation enthalpies by 0.05 eV per atom and volumes by 1.5% on average. Its competing phases and elements may have used any of our builds. Put on one zero, their energies agreed within 0.13 meV per atom in nine of ten, but about one magnetic run in fifty ended in another state."}, "notes": ["A learned potential took the relaxation's first steps, and DFT finished it. No distortion of lower symmetry was looked for, except any that an order of spins or orbitals brings, so the crystal may be unstable against one.", "The values with spin–orbit coupling rest on a further run, with no atom moved. All the others leave it out. In our tests on six compounds, our DFT code and VASP differed by 0.01 eV per atom on average in the coupling's effect on the formation energy.", "The hull is built from a list of measured and predicted phases of these elements, in the same method. Most of those were relaxed by a learned potential and then loosely by DFT, which in a few left the potential's cell as it was.", "In our tests the cohesive energies of 22 transition metals missed by 0.4 eV per atom on average, and a compound carries its elements' errors in proportion.", "The states at the Fermi level are averaged over about 0.1 eV.", "A label such as Au1 counts that element's sites, in the structure's order.", "The formation energy is relative to fcc Ca, fcc Ag, fcc Au and diamond Si.", "Our list of phases has no other structure of this formula, so none was compared."], "values": {"formation_energy_eV_per_atom": -0.449, "energy_above_hull_meV_per_atom": 59, "cohesive_energy_eV_per_atom": 3.92, "band_gap_eV": 0.0, "states_at_fermi_level_per_eV_per_atom": 0.34, "unenhanced_sommerfeld_coefficient_mJ_per_K2_per_mol_of_atoms": 0.8, "density_g_per_cm3": 8.94, "volume_Å3_per_atom": 19.69, "magnetic_order": "none", "formation_energy_with_spin_orbit_eV_per_atom": -0.472, "band_gap_with_spin_orbit_eV": 0.0, "states_at_fermi_level_with_spin_orbit_per_eV_per_atom": 0.34, "dimensions_of_bonding": 3, "is_polar": false, "nearest_neighbours_Å": {"Au–Si": 2.37, "Ag–Au": 2.66, "Ca–Au": 3.26}, "neighbours": {"Ca": "8 Au (4 at 3.26 and 4 at 3.38 Å), 6 Si (4 at 3.30 and 2 at 3.43 Å) and 2 Ag at 3.43 Å [1 more Si at 3.94 Å]", "Ag": "4 Au at 2.66 Å, 4 Si at 3.06 Å and 4 Ca at 3.43 Å [distorted cuboctahedron]", "Au1 and Au2": "4 Si at 2.55 Å, 4 Au at 3.06 Å and 4 Ca at 3.38 Å", "Au3": "3 Si (1 at 2.37 and 2 at 2.66 Å), 2 Ag at 2.66 Å and 4 Ca at 3.26 Å", "Si1": "4 Au at 2.66 Å, 4 Ag at 3.06 Å and 4 Ca at 3.43 Å [distorted cuboctahedron]", "Si2": "5 Au (1 at 2.37 and 4 at 2.55 Å) and 4 Ca at 3.30 Å [1 more Ca at 3.94 Å]"}, "lowest_mixture_of_other_formulas": [{"formula": "Ca2Au6Si3", "space_group": "P-62m", "share_of_atoms": 0.367, "formation_energy_eV_per_atom": -0.515, "structure_is_from": "Alexandria"}, {"formula": "CaAu2Si2", "space_group": "I4/mmm", "share_of_atoms": 0.333, "formation_energy_eV_per_atom": -0.51, "structure_is_from": "the Materials Project"}, {"formula": "CaAuSi", "space_group": "Imm2", "share_of_atoms": 0.2, "formation_energy_eV_per_atom": -0.744, "structure_is_from": "OQMD"}, {"formula": "Ag", "share_of_atoms": 0.1}], "energy_above_that_mixture_meV_per_atom": 59}, "structure": {"cell": {"a": 4.329, "c": 10.508}, "sites": [["Ca", "2g", 0, 0.5, 0.2535], ["Ag", "1a", 0, 0, 0], ["Au", "1c", 0.5, 0.5, 0.5], ["Au", "1d", 0, 0, 0.5], ["Au", "2g", 0, 0.5, 0.8532], ["Si", "1b", 0.5, 0.5, 0], ["Si", "2g", 0, 0.5, 0.628]], "relaxed_in": "r²SCAN", "before_relaxation": {"source": "a calculated one from the Alexandria database", "space_group": "P-4m2", "cell": {"a": 4.402, "c": 10.446}, "sites": [["Ca", "2g", 0, 0.5, 0.2515], ["Ag", "1a", 0, 0, 0], ["Au", "1c", 0.5, 0.5, 0.5], ["Au", "1d", 0, 0, 0.5], ["Au", "2g", 0, 0.5, 0.8535], ["Si", "1b", 0.5, 0.5, 0], ["Si", "2g", 0, 0.5, 0.6253]]}}, "notes_on_the_results": {"notes": ["No lower state came from starting with parallel spins."]}, "run_times": {"relaxation_and_ground_state": ["The learned potential PET-MAD, first guess at the structure, which DFT may not use (10 atoms): 11 s on 4 vCPUs (AMD EPYC).", "Our DFT code, r²SCAN single point, 5 runs (10 atoms): from 12 s (192 k-points, light settings) to 23 s (432 k-points) on 4 vCPUs (AMD EPYC), summing to 89 s.", "Our DFT code, r²SCAN relaxation (10 atoms, 196 k-points, 6 steps): 26 s on 4 vCPUs (AMD EPYC).", "Our DFT code, r²SCAN single point with band energies (10 atoms, 256 k-points, bands at 115 k-points): 16 s on 16 vCPUs (AMD EPYC).", "Our DFT code, r²SCAN single point with density of states (10 atoms, 147 k-points, 1,176-point k-mesh for the density of states): 18 s on 16 vCPUs (AMD EPYC).", "Our DFT code, r²SCAN+SOC single point with density of states (10 atoms, 147 k-points, 1,176-point k-mesh for the density of states): 41 s on 16 vCPUs (AMD EPYC).", "Together these used 28 vCPU-minutes."]}}